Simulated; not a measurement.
{"formula": "Sr(HSeO3)2", "space_group": "P-1", "property": "Bader charges", "method": {"name": "r²SCAN+rVV10, with Bader's analysis of the density", "program": "our DFT code", "known_error": "In our tests on over 100 crystals, our DFT code's and VASP's mean charges of an element differed by 0.01 e in the median, and by about 0.3 e at most, in perchlorates, where our DFT code's match a calculation with all the electrons."}, "notes": ["A Bader charge is not an oxidation state: in a salt it's usually smaller, and in an alloy it also counts how the atoms share the space.", "Our own script averages the atoms' charges, and gives any maximum of the density on a bond between two like atoms of a non-metal or metalloid to those atoms.", "The remaining notes are on the crystal's structure and ground state.", "The gap in r²SCAN+rVV10 is typically 20 to 30% too narrow, by our tests."], "structure": {"cell": {"a": 5.866, "b": 7.249, "c": 7.609, "alpha": 96.45, "beta": 104.37, "gamma": 106.39}, "sites": [["Sr", "2i", 0.166, 0.2817, 0.4469], ["H", "2i", 0.2461, 0.0359, 0.9465], ["H", "2i", 0.4385, 0.0454, 0.6909], ["Se", "2i", 0.1494, 0.7583, 0.2256], ["Se", "2i", 0.4272, 0.7013, 0.8617], ["O", "2i", 0.0516, 0.5579, 0.311], ["O", "2i", 0.0624, 0.9169, 0.3476], ["O", "2i", 0.2591, 0.1329, 0.0545], ["O", "2i", 0.2811, 0.8588, 0.7821], ["O", "2i", 0.4726, 0.5853, 0.6798], ["O", "2i", 0.4794, 0.8291, 0.3431]], "relaxed_in": "r²SCAN+rVV10", "starting_structure": "a calculated one from the Materials Project"}, "values": {"mean_charges_e": {"Sr": 1.7, "H": 0.63, "Se": 2.05, "O": -1.18}, "mean_basin_volumes_Å3": {"Sr": 16.6, "H": 1.6, "Se": 16.6, "O": 15.7}}, "ground_state": {"method": "r²SCAN+rVV10", "program": "our DFT code", "energy_above_hull_meV_per_atom": 0, "magnetic_order": "none"}, "run_times": {"this_property": ["Our DFT code, r²SCAN+rVV10 single point with Bader charges (22 atoms, 140 k-points): 12 s on 16 vCPUs (AMD EPYC)."]}}